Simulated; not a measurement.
{"formula": "AgMo2SbO8", "space_group": "I-4", "property": "electric field gradients and quadrupole couplings", "method": {"name": "r²SCAN", "program": "dft", "known_error": "In our tests on 74 crystals, 83 quadrupole couplings of various elements lay typically 10% from the measured ones, and within 25% four times in five, though small ones can be far off."}, "notes": ["The gradients are for atoms at rest. Vzz is the tensor's principal value of largest size. A coupling is the size of eQVzz/h, for the isotope's tabulated quadrupole moment Q (Stone, IAEA, INDC(NDS)-0833, 2021). A site's number counts its element's sites in the structure's order.", "Spin–orbit coupling is left out, which can move the gradients at and beside Sb. In our tests it moved some heavy elements' by next to nothing, and Bi's in Bi₂Se₃ by over half.", "The remaining notes are on the crystal's structure and ground state.", "r²SCAN puts Cu's and Ag's filled d levels too high, so such a compound's gap is typically 0.8 to 1.5 eV too narrow, and can close."], "caution": "Some of these results are doubtful; see the notes after them.", "structure": {"cell": {"a": 5.225, "c": 11.365}, "sites": [["Ag", "2a", 0, 0, 0], ["Mo", "2b", 0, 0, 0.5], ["Mo", "2c", 0, 0.5, 0.25], ["Sb", "2d", 0, 0.5, 0.75], ["O", "8g", 0.1454, 0.2414, 0.5887], ["O", "8g", 0.1626, 0.7421, 0.1685]], "relaxed_in": "r²SCAN", "starting_structure": "a calculated one from the Open Quantum Materials Database"}, "values": {"sites": {"Ag": {"Vzz_1e21_V_per_m2": -1.64, "asymmetry": 0.0}, "Mo1": {"Vzz_1e21_V_per_m2": 0.62, "asymmetry": 0.0, "isotope": "95Mo", "quadrupole_coupling_size_MHz": 0.33, "highest_NQR_line_MHz": 0.099}, "Mo2": {"Vzz_1e21_V_per_m2": 11.8, "asymmetry": 0.0, "isotope": "95Mo", "quadrupole_coupling_size_MHz": 6.29, "highest_NQR_line_MHz": 1.89}, "Sb": {"Vzz_1e21_V_per_m2": 0.158, "asymmetry": 0.0, "Vzz_axis": "along c", "isotope": "121Sb", "quadrupole_coupling_size_MHz": 2.08, "highest_NQR_line_MHz": 0.624}, "O1": {"Vzz_1e21_V_per_m2": 3.82, "asymmetry": 0.65, "isotope": "17O", "quadrupole_coupling_size_MHz": 2.36, "highest_NQR_line_MHz": 0.663}, "O2": {"Vzz_1e21_V_per_m2": 3.63, "asymmetry": 0.97, "isotope": "17O", "quadrupole_coupling_size_MHz": 2.25, "highest_NQR_line_MHz": 0.598}}}, "ground_state": {"method": "r²SCAN", "program": "dft", "energy_above_hull_meV_per_atom": 71, "magnetic_order": "none"}, "notes_on_the_results": {"notes": ["By Löwdin's projections, Sb's p orbital along the axis of Vzz holds 0.51 electrons, and the two across it 0.50 each on average. These counts move charge from anions to cations, so they compare only between sites with like neighbours, and to about 0.03 electron. In our tests an imbalance of under 0.2 electron followed the gradient poorly.", "Where the asymmetry is near 1, Vzz's sign and axis say little."]}, "run_times": {"this_property": ["r²SCAN single point with electric field gradients (12 atoms, 245 k-points): 15 s on 4 vCPUs (AMD EPYC).", "r²SCAN single point (12 atoms, 245 k-points): 19 s on 4 vCPUs (AMD EPYC).", "Together these used 2.3 vCPU-minutes."]}}